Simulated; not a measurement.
{"formula": "Sr2Ag3AlGe4", "space_group": "P-4m2", "property": "optical response and colour of a metal", "method": {"name": "r²SCAN", "program": "dft", "known_error": "In our tests on 21 metals, its reflectance near 633 nm missed the measured one by 4 percentage points in the median, but by 19 to 28 in copper, TiN and AuAl₂, and in an earlier test by 38 in VN."}, "notes": ["The spectrum is that of independent particles, without local fields or spin–orbit coupling. The free electrons' damping isn't calculated, but taken as 0.1 eV. The transitions between bands are smeared by 0.1 eV, and their lifetimes, which would smooth peaks and dips, are left out.", "A reflectance is a flat surface's at normal incidence, and the colour is that of its mirror reflection in daylight. They and ε are means over polarisations. The film is free-standing and has that mean ε, and the sunlight is AM1.5G. The sphere is far smaller than the wavelength, and a value for a range is a mean over photon energy. The dip is the lowest clear local minimum from 390 to 750 nm, and its place is only rough.", "r²SCAN puts the filled d bands of Ag too high, so any transitions from them begin too low, in a true metal by some tenths of an eV.", "The lowest plasmon is taken as the first energy at which ε₁ rises through zero with an ε₂ under 2, or under 5 if that zero is sharp. The strongest peak of energy loss can lie far higher. Over 8 eV ε₁ often grazes zero, so the plasmon can be many eV wide, and another zero could have counted. Its energy hasn't been tested against measurement."], "structure": {"cell": {"a": 4.307, "c": 11.555}, "sites": [["Sr", "2g", 0, 0.5, 0.2513], ["Ag", "1a", 0, 0, 0], ["Ag", "2g", 0, 0.5, 0.6399], ["Al", "1b", 0.5, 0.5, 0], ["Ge", "1c", 0.5, 0.5, 0.5], ["Ge", "1d", 0, 0, 0.5], ["Ge", "2g", 0, 0.5, 0.8642]], "relaxed_in": "r²SCAN", "starting_structure": "a calculated one from the Alexandria database"}, "values": {"unscreened_plasma_energy_of_free_electrons_eV": 4.44, "least_unscreened_plasma_energy_over_polarisations_eV": 1.68, "polarisation_of_plasmon_and_onset": "across c", "lowest_plasmon_eV": 13.13, "interband_onset_eV": null, "reflectance_percent": {"450 nm": 49, "550 nm": 42, "633 nm": 46, "650 nm": 47}, "permittivity_at_633_nm": {"ε1": 5.0, "ε2": 14}, "dip_in_reflectance": {"wavelength_nm": 550, "reflectance_percent": 42}, "interband_ε2": {"0.5 eV": 41, "0.75 eV": 26, "1 eV": 17, "1.25 eV": 10, "1.5 eV": 8.3, "2 eV": 14, "3 eV": 15, "5 eV": 6.7}, "colour_CIELAB": {"L*": 72, "a*": 4, "b*": -5, "C*": 7}, "sunlight_absorbed_by_an_opaque_piece_percent": 45, "daylight_through_a_10_nm_film_percent": 30, "width_of_hyperbolic_range_eV": 0.3, "absorption_of_a_small_sphere_in_water_um2_per_um3": {"400 to 700 nm": 16, "700 to 1350 nm": 7.0}, "mean_interband_ε2_from_800_to_2500_nm": 18}, "ground_state": {"method": "r²SCAN", "program": "dft", "energy_above_hull_meV_per_atom": 57, "magnetic_order": "none"}, "notes_on_the_results": {"notes": ["The free electrons' plasma energy is 4.44 eV (5.3 across c and 1.7 along c). The plasmon is given for light polarised across c, where the crystal conducts best. That polarisation's ε₁ first rises through zero at 2.04 eV, but with an ε₂ of 9.1 that is too damped to count as a plasmon. The lowest zero that is sharp, or has little loss, is the plasmon at 13.13 eV.", "Up to 8 eV, the mean ε₂ of the transitions between bands has a local peak of 17 at 2.8 eV. For light polarised across c, the ε₂ of the transitions between bands is already over 1 at 0.3 eV, the lowest energy that is looked at, so no onset is given. A clear window, in which it stays under 1 just above the plasmon, is looked for only where the plasmon lies under 5 eV.", "At 633 nm, by axis, ε is −0.98 + 9.2i across c and 17 + 23i along c. Depending on the polarisation, it reflects 43% across c and 51% along c, a contrast of 8 points.", "Between 0.5 and 5 eV, a small sphere of it in water absorbs with its most prominent peak at 2.00 eV, where its cross-section for each volume is 16 μm² per μm³ and ε is −0.48 + 9.1i for the polarisation that absorbs most. By 5 eV that cross-section has risen further, to 82. The sphere's plasmon needs ε₁ near −3.5 and a small ε₂.", "From 1.17 eV to 1.47 eV the crystal is hyperbolic: ε₁ is negative for one polarisation and positive for another, and in both larger in size than ε₂. The loss matters least at 1.22 eV, where ε is −18 + 13i across c and 10 + 7.5i along c. Its lower end is set by the positive ε₁, and just beyond it ε is 8.8 + 8.8i along c. Its upper end is set by the negative ε₁, and just beyond it ε is −9.4 + 9.6i across c."]}, "run_times": {"this_property": ["r²SCAN single point with independent-particle optics (10 atoms, 294 k-points, 147-point k-mesh for the optics, 140 bands, k·p interpolation between the k-points): 87 s on 4 vCPUs (AMD EPYC)."]}}